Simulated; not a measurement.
{"formula": "Pd15In4Bi", "space_group": "P4/mmm", "property": "orbital make-up of the electronic states", "method": {"name": "r²SCAN, with Löwdin's projections of the states", "program": "our DFT code", "known_error": "In our tests on 61 crystals, our DFT code and VASP agreed within 0.05 eV on a centre and 1 point on a share nine times in ten, but another choice of orbitals often changes a share by 10 to 60% of itself, and typically moves a centre by 0.1 eV, or by 0.3 for an early metal's d and 0.7 for a metal's p."}, "notes": ["Our DFT code projects the states on free atoms' orbitals, made orthogonal by Löwdin's method, and our own script averages over energy, so counts and shares are approximate.", "A shell's centre is the mean energy of the middle 80% of its filled states, over all its element's atoms, and its marks are the means around their 10% and 90% points. Its count includes its share of the bonds, so a formally empty shell has one too.", "Energies are from the Fermi level, and states are counted down to −12 eV, or −17 for In 5s, In 5p, Bi 6s and Bi 6p. A shell may have gaps between its marks, so its centre is a mean and needn't be a level. Weight in a distant band can pull a mark far out, and the centre too.", "Densities of states are of both spins, and are converged to about 5%, except beside narrow peaks and in dips. Those at the Fermi level are averaged over about 0.1 eV, so beside a steep edge they take in its tail.", "The rest of the states lies in shells that aren't named, such as most elements' outer s, or in no orbital, as between the atoms. Most metals' empty p shells aren't projected on, so their neighbours' counts and shares take in part of that weight.", "These states are calculated without spin–orbit coupling, which would split Bi 6p and In 5p."], "values": {"filled_shells": {"Pd 4d": {"electrons_per_atom": 9.4, "centre_eV": -2.51, "lower_mark_eV": -4.3, "upper_mark_eV": -0.8}, "In 5s": {"electrons_per_atom": 1.1, "centre_eV": -5.93, "lower_mark_eV": -7.7, "upper_mark_eV": -0.6}, "In 5p": {"electrons_per_atom": 1.9, "centre_eV": -3.62, "lower_mark_eV": -5.6, "upper_mark_eV": -1.3}, "Bi 6s": {"electrons_per_atom": 1.7, "centre_eV": -11.18, "lower_mark_eV": -12.6, "upper_mark_eV": -2.1}, "Bi 6p": {"electrons_per_atom": 2.9, "centre_eV": -4.59, "lower_mark_eV": -6.0, "upper_mark_eV": -1.5}}, "states_at_the_fermi_level_per_eV_per_atom": 0.62, "mean_states_per_eV_per_atom_in_ranges_from_the_fermi_level": {"−1.5 to 0 eV": 1.31, "−0.3 to 0 eV": 0.87, "0 to 0.3 eV": 0.37, "0 to 1.5 eV": 0.29}, "shares_at_the_fermi_level_percent": {"Pd 4d": 75, "In 5s": 6, "In 5p": 5, "Bi 6p": 2, "the rest": 12}, "states_at_the_fermi_level_per_eV_per_atom_of_its_element": {"Pd 4d": 0.62, "In 5s": 0.19, "In 5p": 0.17, "Bi 6s": 0.022, "Bi 6p": 0.26}}, "structure": {"cell": {"a": 4.02, "c": 20.066}, "sites": [["Pd", "1a", 0, 0, 0], ["Pd", "2e", 0, 0.5, 0.5], ["Pd", "2g", 0, 0, 0.2022], ["Pd", "2g", 0, 0, 0.4012], ["Pd", "4i", 0, 0.5, 0.104], ["Pd", "4i", 0, 0.5, 0.3025], ["In", "2h", 0.5, 0.5, 0.2049], ["In", "2h", 0.5, 0.5, 0.4013], ["Bi", "1c", 0.5, 0.5, 0]], "relaxed_in": "r²SCAN", "starting_structure": "a calculated one from the Alexandria database"}, "ground_state": {"method": "r²SCAN", "program": "our DFT code", "energy_above_hull_meV_per_atom": 21, "magnetic_order": "none"}, "notes_on_the_results": {"notes": ["Within 1.5 eV of the Fermi level the density of states, per eV and atom and averaged over about 0.1 eV, is highest (2.66) at the lower end of that range. Within 1.5 eV of the Fermi level it is lowest (0.19) at +0.60 eV."]}, "run_times": {"this_property": ["Our DFT code, r²SCAN single point with density of states (20 atoms, 243 k-points, 1,024-point k-mesh for the density of states): 48 s on 16 vCPUs (AMD EPYC)."]}}